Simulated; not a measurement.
{"formula": "Li4PbGeO6", "space_group": "C2", "property": "orbital make-up of the electronic states", "method": {"name": "r²SCAN, with Löwdin's projections of the states", "program": "our DFT code", "known_error": "In our tests on 61 crystals, our DFT code and VASP agreed within 0.05 eV on a centre and 1 point on a share nine times in ten, but another choice of orbitals often changes a share by 10 to 60% of itself, and typically moves a centre by 0.1 eV, or by 0.3 for an early metal's d and 0.7 for a metal's p."}, "notes": ["Our DFT code projects the states on free atoms' orbitals, made orthogonal by Löwdin's method, and our own script averages over energy, so counts and shares are approximate.", "A shell's centre is the mean energy of the middle 80% of its filled states, over all its element's atoms, and its marks are the means around their 10% and 90% points. Its count includes its share of the bonds, so a formally empty shell has one too.", "What a shell has below the lowest energy that is counted, as in the 2s bands of N, O and F, is left out, so its count can be short.", "Energies are from the valence-band top, and states are counted down to −12 eV, or −17 for Pb 6s and Ge 4s. A shell may have gaps between its marks, so its centre is a mean and needn't be a level. Weight in a distant band can pull a mark far out, and the centre too.", "The shares of the highest filled and the lowest empty state are means over any states that are degenerate with them. Those within 0.3 eV can differ, since a flatter band nearby can outweigh that state.", "The rest of the states lies in shells that aren't named, such as most elements' outer s, or in no orbital, as between the atoms. At the lowest empty state it is so large that the named shells are a poor description. Most metals' empty p shells aren't projected on, so their neighbours' counts and shares take in part of that weight.", "These states are calculated without spin–orbit coupling, which would split Pb 6p.", "The remaining notes are on the crystal's structure and ground state.", "The gap in r²SCAN is typically 20 to 30% too narrow, by our tests."], "values": {"filled_shells": {"Pb 6s": {"electrons_per_atom": 0.9, "centre_eV": -6.87, "lower_mark_eV": -7.6, "upper_mark_eV": -5.6}, "Pb 6p": {"electrons_per_atom": 0.9, "centre_eV": -3.34, "lower_mark_eV": -4.6, "upper_mark_eV": -1.6}, "Ge 4s": {"electrons_per_atom": 0.6, "centre_eV": -6.7, "lower_mark_eV": -7.6, "upper_mark_eV": -6.0}, "Ge 4p": {"electrons_per_atom": 0.9, "centre_eV": -3.86, "lower_mark_eV": -4.6, "upper_mark_eV": -2.5}, "O 2p": {"electrons_per_atom": 5.1, "centre_eV": -1.88, "lower_mark_eV": -4.9, "upper_mark_eV": -0.4}}, "shares_within_0.3_eV_of_the_valence_band_top_percent": {"O 2p": 97, "the rest": 3}, "shares_within_0.3_eV_of_the_conduction_band_bottom_percent": {"O 2p": 39, "Pb 6s": 23, "Ge 4s": 2, "the rest": 36}, "shares_of_the_highest_filled_state_percent": {"O 2p": 98, "the rest": 2}, "shares_of_the_lowest_empty_state_percent": {"O 2p": 34, "Pb 6s": 21, "Ge 4s": 2, "the rest": 42}}, "structure": {"cell": {"a": 5.214, "b": 9.195, "c": 5.137, "beta": 108.38}, "sites": [["Li", "2a", 0, 0, 0], ["Li", "2a", 0, 0.2935, 0], ["Li", "2a", 0, 0.6214, 0], ["Li", "2b", 0, 0.4724, 0.5], ["Pb", "2b", 0, 0.8069, 0.5], ["Ge", "2b", 0, 0.1384, 0.5], ["O", "4c", 0.228, 0.1393, 0.2725], ["O", "4c", 0.2191, 0.9893, 0.7319], ["O", "4c", 0.2225, 0.2836, 0.7317]], "relaxed_in": "r²SCAN", "starting_structure": "a calculated one from the Open Quantum Materials Database"}, "ground_state": {"method": "r²SCAN", "program": "our DFT code", "energy_above_hull_meV_per_atom": 24, "magnetic_order": "none"}, "run_times": {"this_property": ["Our DFT code, r²SCAN single point with density of states (12 atoms, 180 k-points, 2,028-point k-mesh for the density of states): 41 s on 16 vCPUs (Intel Xeon)."]}}